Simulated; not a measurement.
{"formula": "Mg2Ge", "space_group": "Fm-3m", "property": "barrier to an ion's migration", "of": {"ion": "Mg", "charge": 2, "mechanism": "interstitial", "path": "the easiest"}, "method": {"name": "r²SCAN in a supercell, on paths from nudged elastic bands in the learned potential PET-MAD", "program": "The DFT code, with UPET 0.3.1 and ASE 3.30 for the paths", "known_error": "For insulators' own interstitials we have compared only four barriers with measurements, and plain r²SCAN was 0.2 to 0.4 eV too low for F in three fluorites, and 0.06 for Ag in AgBr."}, "caution": "The crystal's structure or ground state is in some doubt; see the notes after the results.", "values": {"barrier_eV": null}, "structure": {"cell": {"a": 6.367}, "sites": [["Mg", "8c", 0.25, 0.25, 0.25], ["Ge", "4a", 0, 0, 0]], "relaxed_in": "r²SCAN", "starting_structure": "a measured one from the Crystallography Open Database"}, "ground_state": {"method": "r²SCAN", "program": "dft", "energy_above_hull_meV_per_atom": 0, "magnetic_order": "none"}, "notes_on_the_results": {"notes": ["No barrier is given, since with the charge of Mg as a simple ion, the interstitial's supercell has no gap left, so either that isn't its charge or the supercell is too small.", "The search ran in the learned potential PET-MAD, in a supercell of 48 atoms that repeats every 11.0 Å, with the crystal's lattice held. The interstitial is made by adding Mg²⁺, against a uniform background charge.", "As the potential relaxes it, without DFT, the interstitial is at (0.00, 0.00, 0.50), with 8 Mg at 2.89 Å and 6 Ge at 3.12 Å.", "Energies are counted from the interstitial's lowest form, and the potential's values, with the same correction for the cell's size, are in brackets. Those, and the lengths of the hops, come from structures that the potential relaxed and DFT didn't. The hop calculated in r²SCAN is one in which 2 atoms move together, by 2.76 and 2.75 Å, with its saddle at 1.03 eV (0.90).", "For the lowest interstitial, DFT's energy is that of a structure which the potential relaxed and DFT didn't. The potential's own energies, on structures that it relaxed and DFT didn't, give 0.90 eV. Taken as they stand, DFT's give a path in all three directions at 1.03 eV, which includes +0.10 eV for the cell's size, from structures that the potential relaxed and DFT didn't. That figure fails a check, so it may be far off, and doesn't count as a value.", "In the supercell the potential has 0.80 eV for the saddle that limits its own easiest path, and on the same structures, with no atom moved, a second potential, PET-OMat, has 0.80 eV.", "The remaining notes are on the crystal's structure and ground state.", "In r²SCAN, a gap as narrow as this crystal's is often half the real one, or less."]}, "run_times": {"this_property": ["The learned potential PET-MAD, relaxations and nudged elastic bands for an interstitial's hops (49 atoms, at least 1 path, minima and saddles relaxed again with 193 atoms): 63 s on 16 vCPUs (AMD EPYC).", "The learned potential PET-MAD, finite-difference Hessian to precondition DFT's steps, 2 runs (49 atoms): 32 to 36 s each on 4 vCPUs (Intel Xeon).", "r²SCAN single point, 3 runs (49 atoms, 2×2×2 k-mesh, charged cell): 28 to 42 s each on 4 vCPUs (AMD EPYC), summing to 1.8 min.", "Together these used 28 vCPU-minutes."]}}